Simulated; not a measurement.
{"property": "capture of carriers at a defect's level", "host": "monoclinic HfO₂", "formula": "HfO2", "space_group": "P2_1/c", "defect": "Sn on a site of Hf next to an interstitial Li", "symbol": "Sn_Hf–Li_i", "level": "(0/-1)", "series": ["Capture at the levels of Sn_Hf–Li_i in monoclinic HfO₂", "Capture at the (0/-1) level of Sn_Hf in monoclinic HfO₂, alone and with a neighbouring defect", "Capture at the (0/-1) level of Li_i in monoclinic HfO₂, alone and with a neighbouring defect"], "method": "Every value is calculated by DFT, and not measured, in our plane-wave PAW DFT code. Each is under its method's name: the screened hybrid HSE06; DD-r²SCAN, which is r²SCAN with a share of 1/ε∞ = 0.22 of unscreened exact exchange; the middle-range hybrid HISS; or plain r²SCAN, whose gap is too narrow. The cell has 144 sites, on r²SCAN's lattice, with one mean-value k-point and smooth cutoffs centred on 510 eV (HSE06 and HISS) and 540 eV (DD-r²SCAN and r²SCAN). Each charge's start came from a search of many sites, shapes and spins in r²SCAN and HSE06, on an earlier build. HSE06 relaxed those starts. To find two states that a downhill path joins, one charge's structure is then given the other charge and relaxed. Each method relaxed both states at those spins, and followed each along the line through the minima, with closed shells kept unpolarised. Lower electronic states were searched for at both minima's structures, and not at the other points. The points take a looser SCF tolerance than the default, which moved a test's energy by under 0.2 meV. Where the carrier leaves its orbital on the defect, the difference of the two curves is extended as a straight line. Levels have Kumagai and Oba's correction (Phys. Rev. B 89, 195205), and count from that method's own band edges. The ions beyond the cell are added, as a second vibration that a point charge displaces, to the relaxation energies, Huang–Rhys factors, light, barriers and cross-sections. Cross-sections follow Alkauskas, Yan and Van de Walle (Phys. Rev. B 90, 075202), on each method's anharmonic curves. All take HSE06's electron–phonon coupling with the bands within 26 meV of the edge, uncorrected for the cell's charge, and a point charge's Sommerfeld factor at HSE06's harmonic mean mass. That analysis is by our own code. There is no spin–orbit coupling, dispersion term, vibrational entropy or narrowing of the gap by vibrations.", "lab_check": {"result": "This kind missed most of the marks that were set before it was compared with measurements. Only its levels passed. The figures are HSE06's, mostly for Si, Ge and GaN, and no gate oxide or silicon nitride was checked.", "levels": "Passed in HSE06 and DD-r²SCAN, and missed in the other two. 55 of 57 were found, and missed by 0.13 eV on average (10% of the gap), and by up to 0.67. DD-r²SCAN's missed by 0.13, HISS's by 0.18 and r²SCAN's by 0.28. Differences within a host missed by 0.14 eV, which is 90% of their mean size, though those over 0.2 eV had the right sign in 93% of pairs. The only three in oxides (Ga₂O₃ and ZnO) were all about 0.4 eV too shallow (34 to 71% of their depth). HSE06's gaps of GaN and AlN are 8% too narrow, and the other hybrids' 5 to 16% too wide. Oxides' gaps may be further off.", "relaxation_energies": "Missed. 20 were too large by 0.17 eV on average (53% of the measured mean), as an offset and not a factor, and the other hybrids' were larger still. In GaN about 0.07 eV of that comes from how the measured ones are defined. Changes within a host were good to 28%, and those over 0.1 eV had the right sign in 96% of pairs. Ten phonon energies were 37% too low, largely as they leave out the ions beyond the cell.", "light": "Missed. All 16 energies were too low, by 0.45 eV on average (17%; DD-r²SCAN's missed by 12% and HISS's by 11%) and by up to 1.3 in ZnO, though changes over 0.2 eV within a host all had the right sign. Ten widths in GaN were within 11% on average, but their order was unreliable.", "cross_sections": "Missed badly. 30 of 44 got a value. The 16 that release under three times their relaxation energy were off by a median factor of 10, and by up to 10⁵. The other 14 were off by a median factor of about 6,000, and by up to 10¹⁰ or more, nearly all too low, as were all 7 at attractive centres.", "barriers": "Missed. The cross-sections' own had a value for only 11, which missed by 0.02 eV on average, or as much as their size. Of the 16 classical barriers on the curves, 8 were under 0.1 eV, and the rest were 0.12 to 2.3 eV. So a high barrier or a small cross-section here doesn't show that the real capture is slow."}, "known_error": "A random sample, of 69 levels of 25 defects, was repeated in HSE06 in a cell about twice as large, at one k-point. In gaps over 2 eV the levels moved by 0.3% of the gap on average, the relaxation energies by 1.5% of their mean and the barriers by 5% of theirs. In narrower gaps those were 1.3%, 7% and 27%, the last mostly in a few cases. Cross-sections typically moved under twofold, but at worst by over 10⁵ (in Ge). By the later, fuller set of those repeats, about one in nine distances between the minima, and one in seven Huang–Rhys factors, moved by 10% or more. Searching 26 crossings in all coordinates changed their barriers by about 20% of their mean, and lowered 5 by over 0.1 eV. In a small cell, VASP's HSE06 repeated 172 sums of the two relaxation energies to 0.3% of their mean in the wider gaps, and to 0.5% in the narrower. In one more it ended in another electronic state, and was 55% higher. A barrier that rests on an extended curve is rough. Searching 61 defects again, with three times the random moves, found a lower state at 7 of their 183 stable charges (4%).", "definitions": "Q is the mass-weighted distance along the straight line from the higher charge's minimum (x = 0) to the lower's (x = 1). A charge's relaxation energy is its energy at the other's structure above its own minimum. Its phonon energy is from the cell's curvature along Q about that minimum, and its Huang–Rhys factor counts the phonons in its relaxation. A barrier on the curves is the least classical energy at which the two states meet, with the carrier at its band's edge. Tunnelling or a crossing off the line can make a real activation energy far lower, and a repulsive centre's field adds to it. Marcus's is (released − λ)²/4λ, for the mean relaxation energy λ, where the two are within twofold. A capture is inverted if it releases more than the final charge's relaxation energy. Light's energies are vertical ones, between the level and that band's edge. They're given where they lie in the gap and both charges keep the carrier on the defect, and don't show that it glows. A width is at half height, for a Gaussian. It takes one vibration along the line for all those in the cell, and so is narrower than they would give wherever soft and stiff ones both take part. A cross-section is for direct capture by many phonons alone, into one final structure, and is the coefficient over √(3kT/m), with the density-of-states mass. It leaves out capture through excited or hydrogen-like states, other vibrations, Auger capture and light, so a real one can be far larger. The carrier is taken to be in its band, though many oxides trap holes by themselves. A host's atom between the sites, with an empty site beside it, has sometimes just swung aside by about 1 Å, with its bonds whole. A small v is a vacancy.", "notes_with_values_in_HSE06_unless_they_name_another_method": ["In this host HSE06 traps a hole with no defect, about 0.11 eV from its band's edge. So a defect binds one only by as much as its level is deeper than that.", "Some of these results are doubtful; see the notes after them."], "band_gap_eV": {"HSE06": 5.72, "DD-r²SCAN": 6.58, "HISS": 6.58, "r²SCAN": 4.59}, "level_above_valence_band_eV": {"HSE06": 4.02, "DD-r²SCAN": 4.55, "HISS": 4.7, "r²SCAN": 3.31}, "distance_between_the_minima_u½Å": {"HSE06": 2.04, "DD-r²SCAN": 2.15, "HISS": 2.12, "r²SCAN": 2.07}, "longest_move_of_an_atom_Å": {"HSE06": 0.2, "DD-r²SCAN": 0.21, "HISS": 0.21, "r²SCAN": 0.2}, "part_of_each_relaxation_energy_from_ions_beyond_the_cell_eV": 0.28, "states": [{"charge": 0, "net_spin_μB": 1, "structure_in_HSE06": "One Li lies between the sites, with 4 O at 1.80 to 1.99 Å, 3 Hf at 2.50 to 2.77 Å and 1 Sn at 2.73 Å. One Sn lies on a 7-fold site of Hf, with 7 O at 2.02 to 2.58 Å and 1 Li at 2.73 Å. Those two atoms are 2.73 Å apart.", "relaxation_energy_eV": {"HSE06": 1.17, "DD-r²SCAN": 1.23, "HISS": 1.28, "r²SCAN": 1.1}, "phonon_energy_meV": {"HSE06": 43, "DD-r²SCAN": 43, "HISS": 44, "r²SCAN": 41}, "Huang_Rhys_factor": {"HSE06": 24.0, "DD-r²SCAN": 26.0, "HISS": 26.0, "r²SCAN": 23.0}}, {"charge": -1, "net_spin_μB": 0, "structure_in_HSE06": "One Li lies between the sites, with 4 O at 1.81 to 1.97 Å, 4 Hf at 2.48 to 2.84 Å and 1 Sn at 2.66 Å. One Sn lies on a 7-fold site of Hf, with 7 O at 2.07 to 2.67 Å and 1 Li at 2.66 Å. Those two atoms are 2.66 Å apart.", "relaxation_energy_eV": {"HSE06": 1.13, "DD-r²SCAN": 1.19, "HISS": 1.26, "r²SCAN": 1.02}, "phonon_energy_meV": {"HSE06": 42, "DD-r²SCAN": 41, "HISS": 43, "r²SCAN": 39}, "Huang_Rhys_factor": {"HSE06": 24.0, "DD-r²SCAN": 26.0, "HISS": 26.0, "r²SCAN": 22.0}}], "electron_capture": {"reaction": "Sn_Hf–Li_i(0) + e⁻ → Sn_Hf–Li_i(-1)", "centre": "neutral", "energy_released_eV": {"HSE06": 1.7, "DD-r²SCAN": 2.03, "HISS": 1.87, "r²SCAN": 1.27}, "barrier_on_the_curves_eV": {"HSE06": 0.09, "HISS": 0.09, "r²SCAN": 0.02}, "Marcus's_barrier_eV": {"HSE06": 0.07, "DD-r²SCAN": 0.14, "HISS": 0.07, "r²SCAN": 0.01}, "emitted_light_eV": {"HSE06": 0.57, "DD-r²SCAN": 0.83, "HISS": 0.62, "r²SCAN": 0.26}, "its_width_at_0_K_eV": {"DD-r²SCAN": 0.56}, "absorbed_light_that_frees_the_carrier_eV": {"HSE06": 2.87, "DD-r²SCAN": 3.26, "HISS": 3.16, "r²SCAN": 2.37}, "direct_multiphonon_cross_section_at_300_K_cm²": {"HSE06": 3.2e-15, "DD-r²SCAN": 4.2e-16, "HISS": 3e-15, "r²SCAN": 1.6e-14}, "its_range_among_the_hybrids_in_decades": 0.9, "in_HSE06": {"coupling_eV_per_u½Å": 0.046, "coupling_taken_at": "Sn_Hf–Li_i(-1)", "Sommerfeld_factor_at_300_K": 1.0, "coefficient_at_300_K_cm³_per_s": 3e-08, "cross_section_cm²": {"150 K": 3.1e-15, "450 K": 3.7e-15}, "its_activation_energy_near_300_K_eV": 0.01}}, "hole_capture": {"reaction": "Sn_Hf–Li_i(-1) + h⁺ → Sn_Hf–Li_i(0)", "centre": "attractive", "energy_released_eV": {"HSE06": 4.02, "DD-r²SCAN": 4.55, "HISS": 4.7, "r²SCAN": 3.31}, "barrier_on_the_curves_eV": {"DD-r²SCAN": "over 2.5", "HISS": "over 2.5"}, "Marcus's_barrier_eV": {"HSE06": 1.79, "DD-r²SCAN": 2.31, "HISS": 2.32, "r²SCAN": 1.2}, "emitted_light_eV": {"HSE06": 2.85, "DD-r²SCAN": 3.32, "HISS": 3.42, "r²SCAN": 2.21}, "its_width_at_0_K_eV": {"HSE06": 0.57, "DD-r²SCAN": 0.58, "HISS": 0.6, "r²SCAN": 0.55}, "absorbed_light_that_frees_the_carrier_eV": {"HSE06": 5.15, "DD-r²SCAN": 5.75, "HISS": 5.96, "r²SCAN": 4.33}, "doubts_on_the_cross_section": "In HSE06 the capture releases over three times its relaxation energy, where one vibration gives far too little, and other routes usually take over. An attractive centre often captures much faster through its hydrogen-like states.", "direct_multiphonon_cross_section_at_300_K_cm²": {"HSE06": "under 1e-24", "DD-r²SCAN": "under 1e-24", "HISS": "under 1e-24", "r²SCAN": "under 1e-24"}, "in_HSE06": {"coupling_eV_per_u½Å": 0.0009, "coupling_taken_at": "Sn_Hf–Li_i(0)", "Sommerfeld_factor_at_300_K": 15.0}}, "agreement_between_methods": {"the_level_lies": {"in the gap's upper half": "HSE06, DD-r²SCAN, HISS and r²SCAN"}, "the_lower_barrier_on_the_curves_is": {"the electron's": "HSE06, DD-r²SCAN, HISS and r²SCAN"}, "the_electron's_capture_is": {"inverted": "HSE06, DD-r²SCAN, HISS and r²SCAN"}, "the_hole's_capture_is": {"inverted": "HSE06, DD-r²SCAN, HISS and r²SCAN"}, "range_of_λ_among_the_hybrids_as_percent_of_its_mean": 10}, "atoms_in_HSE06": {"orbital_that_takes_the_carrier": "By Löwdin's projections at x = 0.5 and one k-point, which can make like atoms differ, it has 50% on Sn1 (mostly s) and 7% on O8 (mostly p), and 2% on the half of the atoms that is furthest from the defect.", "bonds_and_near_distances_that_change_most_Å_from_0_to_-1": ["O9–Sn1 2.396 → 2.601", "O8–Sn1 2.333 → 2.526", "O4–Sn1 2.428 → 2.619", "Hf4–O8 2.172 → 2.080", "O7–Sn1 2.115 → 2.196", "O2–Li1 1.863 → 1.937"], "columns": "atom | place at x = 0, in Å from the defect's middle | move to x = 1, in Å | moments at x = 0 and 1, in μB | Bader charges likewise", "nearest_atoms": ["O1 | 2.24 -1.16 -0.53 | 0.00 0.02 0.01 | 0.00 0.00 | -1.41 -1.41", "O2 | 2.72 1.36 0.46 | -0.01 0.00 0.00 | 0.00 0.00 | -1.41 -1.41", "O3 | 0.11 1.03 1.50 | 0.04 0.05 0.05 | 0.04 0.00 | -1.43 -1.43", "O4 | 0.54 1.09 -1.26 | 0.09 0.08 -0.08 | 0.06 0.00 | -1.43 -1.43", "O5 | -3.02 -1.19 -0.57 | -0.14 0.05 0.01 | 0.05 0.00 | -1.35 -1.36", "O6 | -2.33 1.48 0.49 | -0.02 0.09 0.00 | 0.06 0.00 | -1.35 -1.35", "O7 | -1.93 0.57 -2.20 | -0.03 0.02 -0.06 | 0.04 0.00 | -1.35 -1.36", "O8 | -0.44 -1.63 1.26 | 0.10 -0.12 0.13 | 0.09 0.00 | -1.39 -1.39", "O9 | 0.02 -1.73 -1.50 | 0.12 -0.10 -0.06 | 0.05 0.00 | -1.39 -1.38", "Hf1 | 1.02 2.62 0.17 | -0.01 0.00 0.00 | 0.01 0.00 | 2.73 2.73", "Hf2 | 0.59 -0.54 2.87 | 0.01 0.00 0.00 | 0.01 0.00 | 2.74 2.74", "Hf3 | 4.02 -0.09 -0.29 | -0.01 0.00 0.01 | 0.00 0.00 | 2.76 2.76", "Hf4 | -1.59 -3.11 2.36 | 0.01 0.00 0.01 | 0.01 0.00 | 2.77 2.76"]}, "curves_in_HSE06": {"columns": "x | Q in u½Å | the cell's energy in eV above its own minimum, of Sn_Hf–Li_i(0) | of Sn_Hf–Li_i(-1). Brackets mark a point that the curve leaves out, as one charge's electrons are changing their state there or before it, and a dash one that wasn't obtained.", "points": ["-2.16 | -4.41 | 3.377 | –", "-1.28 | -2.60 | 1.276 | (3.095)", "-0.80 | -1.64 | 0.582 | (2.346)", "-0.39 | -0.80 | 0.142 | 1.551", "0.00 | 0.00 | 0.000 | 0.846", "0.25 | 0.51 | 0.058 | 0.484", "0.50 | 1.02 | 0.229 | 0.217", "0.75 | 1.53 | 0.507 | 0.054", "1.00 | 2.04 | 0.887 | 0.000", "1.40 | 2.86 | 1.691 | 0.138", "1.84 | 3.75 | 2.812 | 0.592", "2.30 | 4.69 | 4.223 | 1.387", "2.81 | 5.72 | 5.960 | 2.583"]}, "host_crystal": {"primitive_cell_Å": ["5.1136 0.0000 -0.0068", "0.0000 5.1816 0.0000", "-0.8647 0.0000 5.2237"], "supercell_matrix": [[-1, 2, -1], [1, 2, 1], [2, -1, -1]], "nearest_image_Å": 12.4, "means_over_directions_in_r²SCAN": {"optical_permittivity": 4.55, "static_permittivity": 17.6, "mean_longitudinal_optical_phonon_meV": 83}, "masses_of_one_band_and_valley_in_HSE06": {"electron": {"density_of_states": 1.6, "harmonic_mean": 1.3}, "hole": {"density_of_states": 3.1, "harmonic_mean": 2.7}}}, "notes_on_the_results": {"notes_with_values_in_HSE06_unless_they_name_another_method": ["This Sn_Hf–Li_i(0) lies 0.02 eV above the lowest that was found at that charge. The level between the two charges' lowest states is at 4.04 eV from the valence band's edge.", "Sn_Hf–Li_i(0) is never the lowest charge (a negative U), by at least 0.26 eV: +1 and -1 are equal at 4.30 eV from the valence band's edge."]}, "run_times": ["HSE06 relaxation and search for lower electronic states in our DFT code, 3 runs (145 atoms): 31 to 39 s each on one H100.", "HSE06 in our DFT code: both charges' relaxations, the points of both curves, and the searches for lower electronic states (145 atoms): 255 s on one H100.", "HSE06 relaxation of the perfect supercell, and band edges in the primitive cell, in our DFT code (144 atoms): 19 s on one H200.", "HSE06 electron–phonon couplings with the band edges in our DFT code (145 atoms): 154 s on one H100.", "DD-r²SCAN in our DFT code: both charges' relaxations, the points of both curves, and the searches for lower electronic states (145 atoms): 280 s on one H100.", "DD-r²SCAN relaxation of the perfect supercell, and band edges in the primitive cell, in our DFT code (144 atoms): 17 s on one H200.", "HISS in our DFT code: both charges' relaxations, the points of both curves, and the searches for lower electronic states (145 atoms): 295 s on one H100.", "HISS relaxation of the perfect supercell, and band edges in the primitive cell, in our DFT code (144 atoms): 49 s on one H200.", "r²SCAN in our DFT code: both charges' relaxations, the points of both curves, and the searches for lower electronic states (145 atoms): 1,041 s on 32 vCPUs (Intel Xeon 6975P-C).", "r²SCAN relaxation of the perfect supercell, and band edges in the primitive cell, in our DFT code (144 atoms): 20 s on 32 vCPUs (AMD EPYC)."]}